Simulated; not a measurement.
{"material": "amorphous La₆₇Hf₂₅Ta₈ oxide", "nominal_atomic_percent": {"Hf": 9.24, "La": 24.77, "O": 63.03, "Ta": 2.96}, "how_its_cells_were_made": "The learned potential PET-MAD-S 1.6 cooled 6 melts of about 101 atoms (starting temperature 3900 to 4500 K) at 86 to 99 K/ps, with its pressure corrected to DFT's, to 45% of their starting temperature, and then to 300 K in a few ps. VASP, in r²SCAN+rVV10 without spin, then relaxed each glass's atoms and volume at 0 K. Springs kept the hot anions from pairing. So fast a quench leaves more disorder than a real glass has, and the composition may really crystallise or unmix.", "cell": "Number 3 of 6. One cell's values scatter about the glass's.", "atoms_in_the_cell": {"Hf": 10, "La": 25, "O": 65, "Ta": 3}, "structure": {"method": "A learned potential's quench, last relaxed in r²SCAN+rVV10 by our DFT code.", "cubic_cell_side_angstrom": 11.56, "positions_angstrom": {"Hf": [[9.9, 7.63, 7.94], [2.6, 1.86, 7.79], [4.56, 6.9, 9.41], [0.72, 10.61, 8.01], [4.81, 4.18, 7.18], [2.81, 6.03, 1.67], [2.48, 4.08, 10.78], [11.39, 6.37, 4.51], [9.03, 11.13, 2.56], [7.59, 5.87, 10.41]], "La": [[10.34, 9.74, 5.38], [2.39, 11.25, 4.71], [8.09, 3.69, 8.02], [1.7, 7.97, 10.2], [10.13, 9.31, 11.01], [5.77, 9.58, 11.48], [4.45, 10.33, 8.03], [4.28, 1.57, 2.17], [10.72, 5.48, 0.22], [8.33, 11.17, 7.87], [10.71, 2.15, 9.93], [6.8, 6.93, 6.64], [2.69, 7.68, 6.36], [0.54, 5.02, 7.84], [8.05, 7.59, 2.42], [10.5, 2.06, 5.82], [3.9, 9.09, 2.56], [11.52, 2.04, 2.26], [2.29, 3.79, 4.69], [2.26, 0.17, 11.05], [5.41, 2.31, 10.07], [7.57, 3.16, 1.35], [5.49, 5.28, 3.76], [6.34, 9.95, 4.53], [6.56, 1.84, 5.2]], "O": [[1.05, 0.97, 8.89], [0.7, 3.99, 9.91], [2.21, 9.23, 8.17], [11.03, 7.31, 6.41], [9.12, 1.14, 1.06], [6.4, 1.2, 0.44], [6.21, 9.16, 2.15], [3.4, 3.55, 8.83], [6.51, 4.37, 11.23], [8.44, 8.76, 6.86], [4.53, 6.85, 2.28], [6.3, 11.06, 6.62], [11.28, 8.29, 3.89], [8.39, 1.66, 6.72], [6.66, 7.39, 4.43], [0.93, 9.83, 6.04], [9.56, 5.54, 5.16], [8.19, 10.29, 0.61], [7.51, 0.29, 3.61], [4.93, 7.94, 7.65], [4.1, 5.49, 5.8], [10.49, 0.32, 3.74], [8.67, 9.47, 3.66], [3.99, 10.96, 0.91], [6.55, 4.42, 6.05], [11.53, 7.71, 0.46], [1.63, 9.99, 2.75], [0.54, 1.59, 0.16], [6.21, 7.38, 10.52], [5.98, 2.63, 7.9], [10.68, 0.06, 6.95], [9.13, 4.46, 10.39], [1.42, 6.75, 3.03], [0.76, 10.12, 10.23], [3.44, 4.46, 2.78], [2.64, 0.05, 6.98], [10.68, 9.8, 1.69], [11.15, 6.81, 9.32], [4.61, 0.1, 3.9], [3.45, 5.86, 11.08], [1.21, 2.83, 6.68], [2.67, 6.43, 8.53], [3.86, 2.63, 6.21], [1.34, 5.72, 5.68], [8.03, 1.96, 9.9], [6.81, 10.97, 9.82], [8.7, 6.98, 0.08], [3.42, 2.51, 11.54], [9.58, 11.48, 10.07], [8.37, 6.33, 8.46], [8.75, 2.89, 4.19], [4.01, 8.79, 10.1], [9.9, 3.73, 1.72], [5.91, 2.93, 3.11], [3.81, 0.72, 9.26], [10.51, 9.45, 8.42], [5.75, 5.41, 8.61], [10.22, 6.22, 2.69], [2.33, 8.08, 1.1], [3.82, 9.2, 4.99], [1.43, 4.72, 0.82], [2.04, 1.71, 3.37], [10.35, 3.41, 7.81], [11.39, 4.01, 4.0], [7.73, 5.17, 2.76]], "Ta": [[0.58, 8.54, 2.16], [9.41, 4.52, 3.53], [8.0, 0.42, 11.11]]}}, "density": {"method": "The volume that VASP's r²SCAN+rVV10 gave after the learned potential's quench.", "known_error": "It was 4% from the measured density (root mean square) in 45 oxide glasses and dense films.", "g_per_cm3": 7.35}, "thermal_conductivity": {"method": "Calculated by the harmonic theory of Allen and Feldman, in r²SCAN+rVV10 without spin, by our plane-wave PAW DFT code. That relaxed the cell's atoms again at its volume, to 0.003 eV/Å, and found its force constants by perturbation theory, at 500 eV and Γ. They were interpolated to 4×4×4 wavevectors, with the long-ranged forces of the Born charges. A mode's diffusivity sums its couplings to the others by the heat flux, and we gave that sum's delta function a Gaussian's standard deviation of 0.87 meV, which is four spacings of the lower half of the modes. The modes have Bose–Einstein statistics, and the structure is frozen at every temperature. Anharmonicity, the long free paths of sound waves, any electrons' heat and a film's interfaces are left out.", "known_error": "It usually reads low, and it failed its check on films. For about 55 bulk oxide glasses at room temperature, it gave a median 0.8 of the measured value, and 0.65 to 1.1 for eight in ten. About a quarter of those were measured as diffusivities, which we multiplied by our own heat capacities. For 19 oxide and nitride films the median was 0.8 too, but that range was 0.5 to 1.6, and it predicted the changes between one laboratory's films no better than assuming none. In–Zn and In–Ga–Zn oxides read 0.45 to 0.75, and no oxide of Hf or Zr could be checked. Other temperatures are nearly unchecked, and the cold values can be much lower still, as Si₃N₄'s was at 100 K.", "at_300_k_w_per_m_k": 0.77, "along_x_y_and_z_at_300_k_w_per_m_k": [0.772, 0.778, 0.759], "by_temperature_w_per_m_k": {"100 K": 0.429, "150 K": 0.568, "200 K": 0.663, "250 K": 0.727, "300 K": 0.77, "400 K": 0.82, "500 K": 0.847, "600 K": 0.863}}, "dielectric_response": {"method": "Perturbation theory in r²SCAN+rVV10 by our DFT code, on a shifted 2×2×2 mesh, with the ions' part from the harmonic modes at Γ. One soft mode can dominate that part in a cell.", "known_error": "These weren't themselves checked against measurements. In 356 oxide cells both constants were a median 2% above those of a method in VASP, whose static constant erred by about 25% against measured oxides. That one was 1.6 to 1.8 times too high for five of nine films with much La or Zr, and only 0.4 to 0.6 of the four highest measured constants, those of Nb₂O₅, SrTa₂O₆, LaLuO₃ and a bismuth borate.", "electronic_dielectric_constant": 4.36, "static_dielectric_constant": 25.2, "mean_born_charges_e": {"Hf": 4.78, "La": 4.18, "O": -2.6, "Ta": 5.7}}, "run_times": ["r²SCAN+rVV10 relaxation, perturbation theory with a field and Allen–Feldman sums in our DFT code (103 atoms): 918 s on 16 vCPUs (AMD EPYC)."]}